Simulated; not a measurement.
{"formula": "Y2Mo4O15", "space_group": "P2_1/c", "property": "dielectric response", "method": {"name": "r²SCAN perturbation theory, at 0 K", "program": "dft", "known_error": "In our tests against measurements, in r²SCAN, electronic permittivities under 5, in transition metals' compounds, were typically 10% off (4 crystals), and static ones under 20 were 4% off (85, mostly measured at room temperature)."}, "notes": ["The indices and the reflectance, at normal incidence, hold well below the gap and above the vibrations, and the polarisability is by Clausius and Mossotti's relation. A single permittivity is a mean over directions, and the single index and the reflectance follow from the mean electronic permittivity. The principal indices are listed lowest first, and the birefringence is their spread.", "Tensors have x along a and y in the plane of a and b, and a Born tensor is that of the atom at its site's listed position, with a row for each direction of the field. An element's sites are numbered in the structure's order.", "The listed frequencies are harmonic, at Γ and transverse, with each degenerate set given once. Stability away from Γ wasn't calculated.", "The remaining notes are on the crystal's structure and ground state.", "In a wide-gap oxide of Ti, V, Nb, Ta, Mo or W, the gap in r²SCAN is typically 0 to 15% below the measured edge of absorption, by our tests."], "structure": {"cell": {"a": 6.819, "b": 9.604, "c": 10.588, "beta": 105.27}, "sites": [["Y", "4e", 0.2891, 0.023, 0.7246], ["Mo", "4e", 0.1197, 0.0962, 0.1551], ["Mo", "4e", 0.4196, 0.7434, 0.9893], ["O", "2a", 0, 0, 0], ["O", "4e", 0.0523, 0.0292, 0.2913], ["O", "4e", 0.1107, 0.2227, 0.6461], ["O", "4e", 0.2558, 0.6352, 0.3843], ["O", "4e", 0.2815, 0.6528, 0.0821], ["O", "4e", 0.3768, 0.0567, 0.1812], ["O", "4e", 0.3801, 0.168, 0.9006], ["O", "4e", 0.4791, 0.1267, 0.604]], "relaxed_in": "r²SCAN", "starting_structure": "a measured one from the Crystallography Open Database"}, "values": {"static_permittivity": 8.7, "electronic_permittivity": 3.41, "ionic_permittivity": 5.29, "refractive_index": 1.85, "principal_refractive_indices": [1.816, 1.854, 1.868], "birefringence": 0.052, "reflectance_below_the_gap": 0.088, "electronic_polarisability_Å3_per_formula_unit": 35.6, "static_permittivity_tensor": [[9.04, 0, -0.21], [0, 9.02, 0], [-0.21, 0, 8.05]], "electronic_permittivity_tensor": [[3.35, 0, -0.07], [0, 3.49, 0], [-0.07, 0, 3.38]], "born_charges_e": [{"site": "Y", "mean": 4.93, "tensor": [[4.68, -0.36, 0.02], [0.22, 5.41, -0.3], [-1.0, -0.21, 4.69]]}, {"site": "Mo1", "mean": 4.62, "tensor": [[5.22, 0.42, -0.32], [-0.41, 4.32, 0.36], [0.69, 0.9, 4.32]]}, {"site": "Mo2", "mean": 4.04, "tensor": [[3.52, -0.21, -0.17], [0.09, 4.3, -0.41], [-0.1, 0.08, 4.3]]}, {"site": "O1", "mean": -2.29, "tensor": [[-1.03, -0.26, -0.62], [-0.33, -1.77, -2.25], [-1.0, -2.17, -4.07]]}, {"site": "O2", "mean": -1.7, "tensor": [[-2.37, -0.72, 0.96], [-0.58, -1.04, 0.66], [0.85, 0.63, -1.71]]}, {"site": "O3", "mean": -1.75, "tensor": [[-1.03, 0.66, -0.26], [0.26, -3.51, 0.21], [-0.18, 0.68, -0.72]]}, {"site": "O4", "mean": -1.95, "tensor": [[-1.93, -0.58, -0.53], [-0.85, -2.13, -1.43], [-0.53, -1.15, -1.79]]}, {"site": "O5", "mean": -1.82, "tensor": [[-1.42, -0.68, 0.71], [-0.96, -2.05, 1.36], [1.06, 1.28, -1.98]]}, {"site": "O6", "mean": -1.73, "tensor": [[-3.29, 0.61, -0.42], [0.64, -0.91, 0.14], [-0.61, 0.13, -0.98]]}, {"site": "O7", "mean": -1.71, "tensor": [[-1.26, -0.43, -0.59], [-0.67, -1.62, -0.99], [-0.91, -1.0, -2.24]]}, {"site": "O8", "mean": -1.78, "tensor": [[-1.6, -0.78, 0.91], [-1.04, -1.88, 1.03], [1.24, 1.24, -1.85]]}], "infrared_active_frequencies_cm-1": [50, 66, 67, 71, 83, 99, 100, 107, 114, 127, 129, 146, 146, 154, 155, 168, 169, 189, 192, 200, 201, 206, 216, 218, 234, 257, 267, 276, 277, 286, 287, 304, 309, 309, 319, 328, 342, 344, 346, 348, 356, 372, 374, 390, 391, 404, 408, 775, 776, 807, 808, 828, 841, 847, 852, 862, 870, 941, 956, 962, 964, 976, 977], "permittivity_that_each_adds": [0.02, 0.02, 0.0, 0.0, 0.02, 0.1, 0.01, 0.28, 0.01, 0.17, 0.01, 0.05, 0.01, 0.02, 0.04, 0.08, 0.49, 0.6, 0.41, 0.01, 0.3, 0.07, 0.19, 0.01, 0.26, 0.08, 0.13, 0.04, 0.21, 0.05, 0.0, 0.0, 0.12, 0.02, 0.02, 0.1, 0.02, 0.0, 0.01, 0.02, 0.06, 0.01, 0.0, 0.12, 0.0, 0.02, 0.01, 0.09, 0.12, 0.16, 0.08, 0.01, 0.1, 0.18, 0.06, 0.17, 0.03, 0.01, 0.01, 0.03, 0.0, 0.0, 0.0], "other_optical_frequencies_cm-1": [61, 70, 72, 84, 95, 99, 105, 109, 111, 120, 121, 136, 139, 147, 157, 167, 174, 179, 187, 199, 205, 215, 227, 227, 246, 252, 255, 265, 274, 292, 302, 308, 323, 323, 324, 329, 344, 346, 354, 361, 370, 378, 397, 402, 412, 427, 794, 802, 822, 841, 845, 846, 850, 865, 870, 951, 956, 957, 972, 985], "highest_polar_longitudinal_frequency_cm-1": 999}, "ground_state": {"method": "r²SCAN", "program": "dft", "energy_above_hull_meV_per_atom": 0, "magnetic_order": "none"}, "notes_on_the_results": {"notes": ["Of the 5.29 that the ions add to the mean permittivity, 0.60 comes from the vibration at 189 cm⁻¹ (kinetic energy 47% O, 38% Y and 15% Mo) and 0.49 from that at 169 cm⁻¹ (47% O and 46% Y). The lowest vibration that adds 0.1 or more is at 99 cm⁻¹ (60% O and 38% Mo), and adds 0.10. The polar vibrations' mean frequency, weighted by what each adds and taken over inverse squares, is 199 cm⁻¹. That leaves out those under 99 cm⁻¹, which together add only 0.06.", "The lowest optical vibration's kinetic energy is 59% O and 41% Mo, and the highest one's 86% O and 14% Mo.", "The structure's symmetry forbids piezoelectricity."]}, "run_times": {"this_property": ["r²SCAN DFPT Γ-point phonons, permittivity and Born charges with their ground state (42 atoms, 20 k-points): 34 min on 16 vCPUs (AMD EPYC)."]}}